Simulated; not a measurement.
{"formula": "InGa3Sn", "space_group": "P-1", "property": "relaxed structure and formation energy", "method": {"name": "r²SCAN", "program": "dft", "known_error": "On alloys and other crystals with few anions or none in our tests, it missed measured formation enthalpies by 0.05 eV per atom and volumes by 1.5% on average. Its competing phases and elements may have used any of our builds. Put on one zero, their energies agreed within 0.13 meV per atom in nine of ten, but about one magnetic run in fifty ended in another state."}, "notes": ["DFT took every step of the relaxation. No distortion of lower symmetry was looked for, except any that an order of spins or orbitals brings, so the crystal may be unstable against one.", "The values with spin–orbit coupling rest on a further run, with no atom moved. All the others leave it out.", "The hull is built from a list of measured and predicted phases of these elements, in the same method. Most of those were relaxed by a learned potential and then loosely by DFT, which in a few left the potential's cell as it was.", "The states at the Fermi level are averaged over about 0.1 eV.", "A label such as Ga1 counts that element's sites, in the structure's order.", "The formation energy is relative to tetragonal In, α-Ga and grey Sn.", "Our list of phases has no other structure of this formula, so none was compared.", "r²SCAN puts grey tin, the reference for Sn, about 0.1 eV per atom too far below white tin, the metal (against the real difference in Mehl et al., arXiv:2010.07168). So a metal's formation energy can be about 0.1 eV too high for each Sn atom, as our fit to measured intermetallics also finds, with a wide scatter. That changes its energy above the hull only where elemental Sn is a competing phase."], "caution": "Some of these results are doubtful; see the notes after them.", "values": {"formation_energy_eV_per_atom": 0.104, "energy_above_hull_meV_per_atom": 104, "cohesive_energy_eV_per_atom": 2.73, "band_gap_eV": 0.0, "states_at_fermi_level_per_eV_per_atom": 0.41, "unenhanced_sommerfeld_coefficient_mJ_per_K2_per_mol_of_atoms": 0.96, "density_g_per_cm3": 6.64, "volume_Å3_per_atom": 22.15, "magnetic_order": "none", "formation_energy_with_spin_orbit_eV_per_atom": 0.105, "band_gap_with_spin_orbit_eV": 0.0, "states_at_fermi_level_with_spin_orbit_per_eV_per_atom": 0.41, "dimensions_of_bonding": 3, "is_polar": false, "nearest_neighbours_Å": {"Ga–Ga": 2.68, "Ga–Sn": 2.88, "In–Ga": 2.92}, "neighbours": {"In": "5 Ga at 2.92 to 3.46 Å, 1 In at 3.12 Å and 2 Sn at 3.14 and 3.17 Å", "Ga1": "5 Ga (4 at 2.68 to 2.81 and 1 at 3.23 Å), 2 Sn at 2.91 and 2.93 Å and 1 In at 2.92 Å", "Ga2": "6 Ga at 2.68 to 2.81 Å, 1 Sn at 3.08 Å and 2 In at 3.19 and 3.46 Å", "Ga3": "5 Ga (4 at 2.68 to 2.79 and 1 at 3.24 Å), 1 Sn at 2.88 Å and 2 In at 2.94 and 3.04 Å", "Sn": "4 Ga at 2.88 to 3.08 Å, 1 Sn at 3.05 Å and 2 In at 3.14 and 3.17 Å"}, "lowest_mixture_of_other_formulas": [{"formula": "Ga", "share_of_atoms": 0.6}, {"formula": "In", "share_of_atoms": 0.2}, {"formula": "Sn", "share_of_atoms": 0.2}], "energy_above_that_mixture_meV_per_atom": 104}, "structure": {"cell": {"a": 4.755, "b": 6.628, "c": 8.712, "alpha": 117.53, "beta": 107.19, "gamma": 97.04}, "sites": [["In", "2i", 0.082, 0.275, 0.1349], ["Ga", "2i", 0.1809, 0.7897, 0.3424], ["Ga", "2i", 0.2601, 0.2597, 0.5114], ["Ga", "2i", 0.313, 0.7235, 0.6474], ["Sn", "2i", 0.4349, 0.2326, 0.8698]], "relaxed_in": "r²SCAN", "before_relaxation": {"source": "a calculated one from the Alexandria database", "space_group": "P-1", "cell": {"a": 5.031, "b": 6.778, "c": 7.824, "alpha": 111.02, "beta": 108.27, "gamma": 93.97}, "sites": [["In", "2i", 0.0841, 0.3631, 0.1393], ["Ga", "2i", 0.1803, 0.8356, 0.3488], ["Ga", "2i", 0.259, 0.2688, 0.5118], ["Ga", "2i", 0.3254, 0.7003, 0.6611], ["Sn", "2i", 0.4277, 0.1614, 0.8757]]}}, "notes_on_the_results": {"notes": ["The crystal's relaxation moved far from the starting structure.", "Started from a learned potential's guess instead, DFT relaxes the crystal into another form, which isn't clearly lower.", "No moments survive from a start with parallel spins."]}, "run_times": {"relaxation_and_ground_state": ["The learned potential PET-MAD, first guess at the structure, which DFT may not use (10 atoms): 15 s on 4 vCPUs (AMD EPYC).", "r²SCAN single point, 2 runs (10 atoms, 45 k-points, spin-polarised): 17 s each on 4 vCPUs (AMD EPYC).", "r²SCAN single point, 6 runs (10 atoms): from 7 s (175 k-points, light settings) to 17 s (432 k-points) on 16 vCPUs (AMD EPYC), summing to 70 s.", "r²SCAN relaxation, 6 runs (10 atoms): from 12 s (80 k-points, 5 steps) to 80 s (420 k-points, 11 steps) on 16 vCPUs (AMD EPYC), summing to 4.2 min.", "r²SCAN single point with band energies (10 atoms, 225 k-points, bands at 538 k-points): 19 s on 16 vCPUs (AMD EPYC).", "r²SCAN single point with density of states (10 atoms, 96 k-points, 768-point k-mesh for the density of states): 14 s on 16 vCPUs (AMD EPYC).", "r²SCAN+SOC single point with density of states (10 atoms, 96 k-points, 768-point k-mesh for the density of states): 68 s on 16 vCPUs (AMD EPYC).", "Together these used 1.9 vCPU-hours."]}}